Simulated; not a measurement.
{"formula": "KNa2CuH4", "space_group": "I-4", "property": "relaxed structure and formation energy", "method": {"name": "r²SCAN", "program": "dft", "known_error": "On compounds other than oxides and halides in our tests, it missed measured formation enthalpies by 0.06 eV per atom and volumes by 1.6% on average. Its competing phases and elements may have used any of our builds. Put on one zero, their energies agreed within 0.13 meV per atom in nine of ten, but about one magnetic run in fifty ended in another state."}, "notes": ["A learned potential took the relaxation's first steps, and DFT finished it. No distortion of lower symmetry was looked for, except any that an order of spins or orbitals brings, so the crystal may be unstable against one.", "The hull is built from a list of measured and predicted phases of these elements, in the same method. Most of those were relaxed by a learned potential and then loosely by DFT, which in a few left the potential's cell as it was.", "In our tests the cohesive energies of 22 transition metals missed by 0.4 eV per atom on average, and a compound carries its elements' errors in proportion.", "The formation energy leaves out zero-point energy, which matters with so much hydrogen.", "A label such as Na1 counts that element's sites, in the structure's order.", "The formation energy is relative to bcc K, bcc Na, fcc Cu and H₂ molecules.", "Our list of phases has no other structure of this formula, so none was compared.", "The gap in r²SCAN is typically 20 to 30% too narrow, by our tests."], "values": {"formation_energy_eV_per_atom": -0.154, "energy_above_hull_meV_per_atom": 89, "cohesive_energy_eV_per_atom": 2.18, "band_gap_eV": 1.84, "gap_is_direct": false, "least_direct_gap_eV": 2.18, "density_g_per_cm3": 2.08, "volume_Å3_per_atom": 15.24, "magnetic_order": "none", "dimensions_of_bonding": 3, "is_polar": false, "nearest_neighbours_Å": {"Cu–H": 1.65, "Na–H": 2.2, "K–H": 2.57}, "neighbours": {"K": "4 H at 2.57 Å [KH₄ tetrahedron]", "Na1": "4 H at 2.20 Å [NaH₄ tetrahedron, angles 98 to 116°]", "Na2": "4 H at 2.42 Å [NaH₄, with angles of 96 and 141°]", "Cu": "4 H at 1.65 Å [CuH₄ tetrahedron, angles 104 to 122°]", "H": "1 Cu at 1.65 Å, 2 Na at 2.20 and 2.42 Å and 1 K at 2.57 Å"}, "shortest_distances_of_other_pairs_Å": {"K–Na": 3.44, "K–Cu": 3.44, "Na–Na": 3.44, "Na–Cu": 3.44}, "lowest_mixture_of_other_formulas": [{"formula": "NaH", "space_group": "Fm-3m", "share_of_atoms": 0.5, "formation_energy_eV_per_atom": -0.288, "structure_is_from": "the Materials Project"}, {"formula": "KCuH2", "space_group": "C2/m", "share_of_atoms": 0.5, "formation_energy_eV_per_atom": -0.199, "structure_is_by_analogy": true}], "energy_above_that_mixture_meV_per_atom": 89}, "structure": {"cell": {"a": 5.214, "c": 8.966}, "sites": [["K", "2a", 0, 0, 0], ["Na", "2b", 0, 0, 0.5], ["Na", "2c", 0, 0.5, 0.25], ["Cu", "2d", 0, 0.5, 0.75], ["H", "8g", 0.1595, 0.2748, 0.661]], "relaxed_in": "r²SCAN", "before_relaxation": {"source": "a calculated one from the Alexandria database", "space_group": "I-4", "cell": {"a": 5.235, "c": 9.097}, "sites": [["K", "2a", 0, 0, 0], ["Na", "2b", 0, 0, 0.5], ["Na", "2c", 0, 0.5, 0.25], ["Cu", "2d", 0, 0.5, 0.75], ["H", "8g", 0.1624, 0.2737, 0.6612]]}}, "notes_on_the_results": {"notes": ["Through its 4 H, each Na shares corners with 4 Na (Na–H–Na 96°) and 4 Cu. Through its 4 H, Cu shares corners with 8 Na. That count leaves out K.", "No moments survive from a start with parallel spins.", "The band gap is indirect, from Γ to the zone-boundary point k = (0.5, 0.5, 0). The least direct gap lies at the zone-boundary point k = (0.5, 0.5, 0). Here k is in the reciprocal axes of the conventional cell."]}, "run_times": {"relaxation_and_ground_state": ["The learned potential PET-MAD, first guess at the structure, which DFT may not use (8 atoms): 11 s on 4 vCPUs (Intel Xeon).", "r²SCAN single point, 2 runs (8 atoms): 9 s (75 k-points, spin-polarised) and 11 s (300 k-points) on 4 vCPUs (Intel Xeon).", "r²SCAN relaxation (8 atoms, 75 k-points, 5 steps): 10 s on 4 vCPUs (Intel Xeon).", "r²SCAN single point with band energies, 2 runs (8 atoms, 75 k-points): 7 s (bands at 8 k-points) and 12 s (bands at 81 k-points) on 4 vCPUs (Intel Xeon).", "Together these used 4.0 vCPU-minutes."]}}